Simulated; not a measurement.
{"formula": "ZnInCrS4", "space_group": "Imma", "property": "effective masses", "method": {"name": "r²SCAN without spin–orbit coupling or phonons, as the bare bands' conductivity masses, averaged over each edge's carriers at 300 K", "program": "The DFT code and BoltzTraP2 26.3.1", "known_error": "We have no test on magnets, whose masses depend strongly on the functional."}, "notes": ["A carrier's mass is the harmonic mean over directions.", "The distance to the next band is the least at one k-point, among the states within 0.1 eV of the edge.", "Spin–orbit coupling on its heavy atoms can change the masses markedly.", "The moments are held in their order, which a real crystal may have lost at 300 K. Another order, even of nearly the same energy, can halve or double a heavy mass.", "The remaining notes are on the crystal's structure and ground state.", "r²SCAN can choose the wrong magnetic order, or give one to a crystal that really has none."], "caution": "The crystal's structure or ground state is in some doubt; see the notes after the results.", "structure": {"cell": {"a": 7.253, "b": 7.317, "c": 10.391}, "sites": [["Zn", "4e", 0, 0.25, 0.6232], ["In", "4a", 0, 0, 0], ["Cr", "4c", 0.25, 0.25, 0.25], ["S", "8h", 0, 0.0231, 0.2511], ["S", "8i", 0.2478, 0.25, 0.0164]], "relaxed_in": "r²SCAN", "starting_structure": "a calculated one from the Alexandria database"}, "values": {"electron_mass_mₑ": 0.92, "electron_masses_by_direction_mₑ": {"along b": 0.66, "along a": 0.76, "along c": 2.3}, "electron_density_of_states_mass_mₑ": 1.5, "effective_density_of_conduction_states_at_300_K_per_cm3": 4.7e+19, "distance_to_the_next_conduction_band_of_its_spin_eV": 0.0, "hole_mass_mₑ": 1.2, "hole_masses_by_direction_mₑ": {"along b": 0.47, "along c": 3.8, "along a": 8.1}, "hole_density_of_states_mass_mₑ": 2.0, "effective_density_of_valence_states_at_300_K_per_cm3": 7.3e+19, "distance_to_the_next_valence_band_of_its_spin_eV": 0.0}, "ground_state": {"method": "r²SCAN", "program": "dft", "energy_above_hull_meV_per_atom": 28, "magnetic_order": "antiferromagnetic"}, "notes_on_the_results": {"notes": ["The magnetic cell is twice as large as the crystal's primitive cell. That folds the bands, so the next band can be the same one, brought from another wavevector.", "The remaining notes are on the crystal's structure and ground state.", "Without a U, the gap in r²SCAN of a compound with moments on an open d shell can be several times too narrow."]}, "run_times": {"this_property": ["r²SCAN single point with band energies, 7 runs (28 atoms, 72 k-points, spin-polarised): from 15 s (bands at 1 k-point) to 2.0 min (bands at 320 k-points) on 16 vCPUs (AMD EPYC), summing to 8.7 min.", "BoltzTraP2, band interpolation and Boltzmann transport (28 atoms, 24 bands, 616 irreducible k-points): 12 s on 4 vCPUs (Intel Xeon).", "Together these used 2.3 vCPU-hours."]}}